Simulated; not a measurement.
{"material": "amorphous Hf₈₅Zr₁₅ oxide", "nominal_atomic_percent": {"Hf": 28.33, "O": 66.67, "Zr": 5.0}, "how_its_cells_were_made": "The learned potential PET-MAD-S 1.6 cooled 6 melts of about 99 atoms (starting temperature 4200 to 4400 K) at 93 to 97 K/ps, with its pressure corrected to DFT's, to 45% of their starting temperature, and then to 300 K in a few ps. VASP, in r²SCAN+rVV10 without spin, then relaxed each glass's atoms and volume at 0 K. Springs kept the hot anions from pairing. So fast a quench leaves more disorder than a real glass has, and the composition may really crystallise or unmix.", "cell": "Number 1 of 6. One cell's values scatter about the glass's.", "atoms_in_the_cell": {"Hf": 28, "O": 66, "Zr": 5}, "structure": {"method": "A learned potential's quench, last relaxed in r²SCAN+rVV10 by our DFT code.", "cubic_cell_side_angstrom": 10.785, "positions_angstrom": {"Hf": [[0.15, 5.35, 9.66], [3.4, 3.59, 3.84], [6.53, 8.89, 5.78], [5.33, 0.62, 0.01], [2.3, 4.82, 7.36], [2.46, 3.13, 10.7], [3.5, 5.91, 1.44], [2.45, 9.14, 1.17], [10.46, 4.98, 1.99], [8.24, 2.94, 10.4], [3.25, 0.08, 3.99], [5.85, 3.69, 6.82], [6.04, 9.05, 2.17], [8.82, 1.5, 5.66], [10.77, 0.38, 10.2], [7.29, 5.64, 1.31], [4.55, 8.7, 9.62], [7.81, 7.01, 8.64], [5.25, 5.26, 9.6], [0.06, 7.17, 7.04], [5.99, 5.88, 4.39], [1.1, 7.4, 3.89], [0.49, 1.33, 2.51], [0.43, 3.56, 4.89], [4.69, 0.26, 7.1], [8.3, 0.33, 2.51], [9.72, 8.26, 0.38], [8.78, 4.48, 6.93]], "O": [[0.8, 5.37, 3.69], [3.4, 4.96, 10.34], [1.98, 6.69, 5.9], [10.23, 7.68, 5.07], [10.74, 6.51, 0.56], [6.96, 1.41, 9.88], [6.61, 4.16, 10.62], [6.2, 0.39, 1.92], [0.12, 1.86, 6.0], [2.26, 8.97, 4.48], [7.69, 2.6, 7.1], [4.71, 2.15, 7.35], [7.82, 2.17, 1.59], [10.55, 8.21, 2.56], [9.39, 0.07, 7.03], [9.39, 1.56, 9.39], [0.81, 4.26, 0.46], [2.97, 3.92, 1.85], [5.68, 7.13, 9.05], [8.0, 7.02, 10.72], [1.84, 10.6, 2.55], [4.73, 9.9, 5.29], [4.37, 1.76, 3.39], [8.91, 4.39, 0.86], [2.39, 3.93, 5.56], [5.53, 10.52, 8.9], [8.89, 6.46, 7.03], [2.27, 7.33, 2.22], [6.92, 5.05, 8.2], [4.24, 2.22, 10.78], [7.38, 1.52, 4.18], [9.35, 4.31, 9.0], [4.15, 9.47, 2.6], [9.94, 7.27, 9.05], [0.12, 4.88, 6.61], [1.87, 2.1, 3.88], [7.48, 7.3, 5.1], [7.4, 8.73, 7.7], [5.14, 3.72, 4.9], [1.21, 1.62, 0.57], [9.21, 3.47, 5.19], [0.71, 9.32, 0.13], [3.77, 9.17, 7.79], [1.02, 8.93, 7.0], [8.86, 6.12, 2.67], [7.11, 4.87, 5.7], [1.44, 6.33, 8.41], [4.3, 4.82, 7.73], [3.34, 7.65, 0.01], [6.71, 0.1, 6.6], [8.29, 9.12, 1.78], [2.74, 0.36, 6.03], [10.53, 3.16, 2.91], [4.1, 5.59, 3.43], [5.95, 9.2, 0.23], [9.85, 0.49, 1.29], [1.29, 0.59, 8.7], [5.0, 7.36, 5.63], [7.31, 9.58, 3.96], [6.54, 7.17, 2.76], [9.1, 9.77, 9.8], [9.78, 0.59, 3.89], [5.35, 6.12, 0.76], [6.56, 4.47, 2.84], [1.62, 3.7, 8.85], [3.56, 10.26, 10.7]], "Zr": [[0.85, 0.17, 6.91], [8.74, 7.91, 3.59], [3.19, 8.3, 6.09], [6.28, 2.49, 2.96], [7.88, 0.04, 8.5]]}}, "density": {"method": "The volume that VASP's r²SCAN+rVV10 gave after the learned potential's quench.", "known_error": "It was 4% from the measured density (root mean square) in 45 oxide glasses and dense films.", "g_per_cm3": 8.62}, "thermal_conductivity": {"method": "Calculated by the harmonic theory of Allen and Feldman, in r²SCAN+rVV10 without spin, by our plane-wave PAW DFT code. That relaxed the cell's atoms again at its volume, to 0.003 eV/Å, and found its force constants by perturbation theory, at 500 eV and Γ. They were interpolated to 4×4×4 wavevectors, with the long-ranged forces of the Born charges. A mode's diffusivity sums its couplings to the others by the heat flux, and we gave that sum's delta function a Gaussian's standard deviation of 1.1 meV, which is four spacings of the lower half of the modes. The modes have Bose–Einstein statistics, and the structure is frozen at every temperature. Anharmonicity, the long free paths of sound waves, any electrons' heat and a film's interfaces are left out.", "known_error": "It usually reads low, and it failed its check on films. For about 55 bulk oxide glasses at room temperature, it gave a median 0.8 of the measured value, and 0.65 to 1.1 for eight in ten. About a quarter of those were measured as diffusivities, which we multiplied by our own heat capacities. For 19 oxide and nitride films the median was 0.8 too, but that range was 0.5 to 1.6, and it predicted the changes between one laboratory's films no better than assuming none. In–Zn and In–Ga–Zn oxides read 0.45 to 0.75, and no oxide of Hf or Zr could be checked. Other temperatures are nearly unchecked, and the cold values can be much lower still, as Si₃N₄'s was at 100 K.", "at_300_k_w_per_m_k": 0.859, "along_x_y_and_z_at_300_k_w_per_m_k": [0.873, 0.797, 0.908], "by_temperature_w_per_m_k": {"100 K": 0.423, "150 K": 0.584, "200 K": 0.706, "250 K": 0.795, "300 K": 0.859, "400 K": 0.94, "500 K": 0.985, "600 K": 1.01}}, "dielectric_response": {"method": "Perturbation theory in r²SCAN+rVV10 by our DFT code, on a shifted 2×2×2 mesh, with the ions' part from the harmonic modes at Γ. One soft mode can dominate that part in a cell.", "known_error": "These weren't themselves checked against measurements. In 356 oxide cells both constants were a median 2% above those of a method in VASP, whose static constant erred by about 25% against measured oxides. That one was 1.6 to 1.8 times too high for five of nine films with much La or Zr, and only 0.4 to 0.6 of the four highest measured constants, those of Nb₂O₅, SrTa₂O₆, LaLuO₃ and a bismuth borate.", "electronic_dielectric_constant": 4.34, "static_dielectric_constant": 17.6, "mean_born_charges_e": {"Hf": 4.99, "O": -2.49, "Zr": 4.96}}, "run_times": ["r²SCAN+rVV10 relaxation, perturbation theory with a field and Allen–Feldman sums in our DFT code (99 atoms): 892 s on 16 vCPUs (AMD EPYC)."]}